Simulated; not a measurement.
{"formula": "BP", "crystal": "BP", "space_group": "F-43m", "property": "how much a point defect lowers the lattice thermal conductivity", "of": {"defect": "Ta between the atoms", "charge": 1, "unpaired_electrons": 0, "masses_amu": {"Ta": 180.9}, "1e20_per_cm3_as_percent_of_the_atoms": 0.12}, "series": ["Defects between the atoms in BP, at a charge of +1, as scatterers of heat", "Ta between the atoms in BP, at each charge, as a scatterer of heat", "Ta between the atoms in different crystals, at a charge of +1, as a scatterer of heat"], "method": {"programs": "VASP 6.6.1 for the forces, phono3py 4.13 for three-phonon scattering and the Boltzmann equation, FourPhonon 1.3 for four-phonon scattering, and our own scripts for the sum over the three lowest branches, isotope scattering (by Tamura's formula), relaxations, force constants and T-matrix", "steps": ["The defect's spin and starting structure were taken from a separate search of ours in VASP, among several structures. By that search's energies in r²SCAN, set against HSE06's band edges, this is its stable charge for Fermi levels from 0.19 to 1.22 eV above the valence-band top, in a gap of 1.96 eV.", "It was relaxed in r²SCAN in supercells of 64 and 216 sites, and from r²SCAN's structure in HSE06 and in PBEsol in 64, each at that method's own lattice constants, in a uniform background charge. Since one k-point can distort a defect in the small supercell, r²SCAN relaxed it there with 4 symmetric ones, and the force that one alone then leaves was taken out of the other two methods' relaxations. Its distances and stretching constants are given for the large supercell in r²SCAN, and for the small one in the other two.", "In each of those, force constants were calculated for the guest and its first neighbours, and for any far-moved or spin-bearing atoms and their neighbours, by moves of ±0.02 Å, with symmetry used for equivalent atoms. HSE06 and PBEsol take the change from the small supercell to the large one from r²SCAN. Further out, to about 9 Å, the change in the force constants comes from the defect's strain and the pure crystal's third-order constants.", "Each phonon's rate of scattering is the T-matrix's, which holds to all orders for one defect in an endless crystal (after Mingo and others, 2010). It's averaged over the defect's orientations, multiplied by the concentration, and added to the phonon's other rates. A rate that is given for a frequency is a weighted mean over the phonons within about 12% of it, each scaled to it as the fourth power (or within about 20% and as the square, for the pure crystal's). So near a sharp resonance it can be far from the rate at that very frequency. Mass and bonds interfere, so their separate parts don't add up to the whole. A resonance here is a frequency at which one scattering channel's phase shift rises through an odd multiple of π/2, where that channel scatters as strongly as it can. It may be sharp or very broad, and is counted only if the shift goes on by at least 0.1π before it falls back. The shifts are found with the crystal's spectrum smoothed over about 0.2% of its highest frequency, so a resonance that needs a sharper feature of that spectrum, such as a flat band's edge, isn't counted. In 200 tests on coarser grids of frequencies and wavevectors, 96% gave the same result within 3%. In the others the lowest resonance moved by up to 60%, or was found on only one grid.", "The pure crystal was relaxed in each method, at 0 K and with no thermal expansion. HSE06's was relaxed in r²SCAN with the hybrid's change in the forces and stress added, as found in a supercell of 64 atoms.", "Its harmonic force constants come from moving each atom by ±0.02 Å, in r²SCAN in a supercell of 216 atoms. HSE06's and PBEsol's are those, plus the method's own difference from r²SCAN in 64 atoms. Each supercell has one k-point, away from Γ, and a cutoff of 420 eV. The dipoles' long-range part has VASP's Born charges in PBEsol, and the electronic permittivity in r²SCAN from our DFT code.", "Its third- and fourth-order constants were fitted to the forces in small, randomly shaken supercells, in r²SCAN and in PBEsol. HSE06 has no fit of its own. It takes r²SCAN's, with the third order multiplied by 1.04, the ratio of the two methods' cubic forces in one shaken supercell.", "The conductivity is the lattice's alone, with three-phonon, four-phonon and natural isotope scattering, and is a mean over directions unless one is named. Relaxation times were summed over a mesh of 29,791 wavevectors, except in the three lowest branches, which our own script summed over 6,000 distinct ones that crowd towards Γ. There the three- and four-phonon rates are interpolated, with the three-phonon ones near Γ calculated on meshes two and four times as fine. For longer waves than were calculated, both are taken to fall as the square of the frequency. What the full solution of the Boltzmann equation adds to the relaxation times' result was taken from a mesh of 9,261 wavevectors, and the tunnelling between branches was added."], "known_error": "This method missed our pass mark against measurements at 300 K. For 11 impurities that give few free carriers, r²SCAN's added thermal resistivity is typically off by a factor of 1.6, either way, where the mark was 1.5. The worst three are off by 2.5 to 3, and the conductivity itself typically by 22%. Of 21 pairs of their samples that differ clearly, 15 are in the right order. A twelfth impurity gave no result. No interstitial is in that check. It's much worse for dopants that give free carriers. For five in Si, 3C-SiC and GaN, the measured added resistivity is typically four times r²SCAN's, and can be far more, probably because the carriers' own scattering is left out. So these values aren't those of a crystal with that many free carriers. The change in the force constants is cut off beyond the nearest atoms, in every method alike. Against r²SCAN's own forces for a frozen sound wave, on ten dopants, that put the bonds' part of the scattering off by about 10% in the middle of the acoustic band, and by a typical factor of 1.5 (2.7 at worst) at the lowest frequencies tested, either way. Against published calculations of 12 defects, r²SCAN's added resistivity is within 40% for nine. For three shallow dopants it's about two to four times smaller than theirs, which we haven't explained."}, "results": {"r²SCAN": {"mean_conductivity_at_300_K_without_free_carriers_W_per_m_K": {"pure": 452, "1e17 per cm³": 440, "1e18 per cm³": 378, "1e19 per cm³": 220, "1e20 per cm³": 73.7, "1e21 per cm³": 20.0}, "defects_per_cm3_that_lower_it_by": {"a tenth": 5.1e+17, "half": 9.3e+18}, "with_1e20_defects_per_cm3": {"fall_at_300_K_percent": 84, "added_thermal_resistivity_at_300_K_m_K_per_kW": 11, "conductivity_at_300_K_with_part_of_the_scattering_W_per_m_K": {"the change of the bonds alone, as if the guest had no mass": 105}, "other_conductivities_W_per_m_K": {"at 200 K": {"pure": 903, "with_defects": 101}, "at 400 K": {"pure": 297, "with_defects": 61.1}, "at 600 K": {"pure": 177, "with_defects": 48.2}, "with boundaries that limit free paths to 20 nm, at 300 K": {"pure": 34.1, "with_defects": 19.9}, "with boundaries that limit free paths to 100 nm, at 300 K": {"pure": 105, "with_defects": 32.9}, "with boundaries that limit free paths to 1000 nm, at 300 K": {"pure": 272, "with_defects": 43.2}}, "below_which_half_of_the_heat_is_carried_by_relaxation_times_at_300_K": {"frequency_THz": {"pure": 5.7}, "free_path_nm": {"pure": 540}}, "mean_scattering_rates_of_phonons_at_300_K_per_ns": {"1.5 THz": {"by_the_defects": 2.6, "by_their_bonds_alone": 1.0, "in_the_pure_crystal": 2.3}, "2 THz": {"by_the_defects": 11, "by_their_bonds_alone": 3.7, "in_the_pure_crystal": 4.8}, "3 THz": {"by_the_defects": 190, "by_their_bonds_alone": 30, "in_the_pure_crystal": 7.2}, "4 THz": {"by_the_defects": 610, "by_their_bonds_alone": 140, "in_the_pure_crystal": 6.8}, "6 THz": {"by_the_defects": 220, "by_their_bonds_alone": 230, "in_the_pure_crystal": 15}, "8 THz": {"by_the_defects": 260, "by_their_bonds_alone": 220, "in_the_pure_crystal": 36}}}, "lowest_resonance": {"frequency_THz": 3.5}, "the_guest's_neighbours": [{"to": "3 B", "distance_Å": 2.13, "stretching_constant_eV_per_Å2": 12.2}, {"to": "1 B", "distance_Å": 2.24, "stretching_constant_eV_per_Å2": 13.3}, {"to": "3 P", "distance_Å": 2.41, "stretching_constant_eV_per_Å2": 9.4}, {"to": "3 P", "distance_Å": 2.53, "stretching_constant_eV_per_Å2": 8.9}], "principal_stiffnesses_against_moving_that_atom_alone_eV_per_Å2": {"Ta": [32.3, 32.3, 48.0]}}, "HSE06": {"mean_conductivity_at_300_K_without_free_carriers_W_per_m_K": {"pure": 513, "1e17 per cm³": 501, "1e18 per cm³": 429, "1e19 per cm³": 238, "1e20 per cm³": 77.5, "1e21 per cm³": 20.9}, "defects_per_cm3_that_lower_it_by": {"a tenth": 5.1e+17, "half": 8.2e+18}, "with_1e20_defects_per_cm3": {"fall_at_300_K_percent": 85, "added_thermal_resistivity_at_300_K_m_K_per_kW": 11, "conductivity_at_300_K_with_part_of_the_scattering_W_per_m_K": {"the change of the bonds alone, as if the guest had no mass": 107}, "other_conductivities_W_per_m_K": {"at 200 K": {"pure": 1010, "with_defects": 106}, "at 400 K": {"pure": 339, "with_defects": 64.4}, "at 600 K": {"pure": 202, "with_defects": 51.0}, "with boundaries that limit free paths to 20 nm, at 300 K": {"pure": 35.3, "with_defects": 20.4}, "with boundaries that limit free paths to 100 nm, at 300 K": {"pure": 112, "with_defects": 33.7}, "with boundaries that limit free paths to 1000 nm, at 300 K": {"pure": 305, "with_defects": 44.1}}, "below_which_half_of_the_heat_is_carried_by_relaxation_times_at_300_K": {"frequency_THz": {"pure": 5.9}, "free_path_nm": {"pure": 550}}, "mean_scattering_rates_of_phonons_at_300_K_per_ns": {"1.5 THz": {"by_the_defects": 2.8, "by_their_bonds_alone": 1.2, "in_the_pure_crystal": 2.2}, "2 THz": {"by_the_defects": 12, "by_their_bonds_alone": 4.4, "in_the_pure_crystal": 4.2}, "3 THz": {"by_the_defects": 320, "by_their_bonds_alone": 39, "in_the_pure_crystal": 6.2}, "4 THz": {"by_the_defects": 500, "by_their_bonds_alone": 190, "in_the_pure_crystal": 6.6}, "6 THz": {"by_the_defects": 230, "by_their_bonds_alone": 200, "in_the_pure_crystal": 12}, "8 THz": {"by_the_defects": 260, "by_their_bonds_alone": 220, "in_the_pure_crystal": 32}}}, "lowest_resonance": {"frequency_THz": 3.3}, "the_guest's_neighbours": [{"to": "3 B", "distance_Å": 2.11, "stretching_constant_eV_per_Å2": 13.7}, {"to": "1 B", "distance_Å": 2.21, "stretching_constant_eV_per_Å2": 14.4}, {"to": "3 P", "distance_Å": 2.4, "stretching_constant_eV_per_Å2": 10.8}, {"to": "3 P", "distance_Å": 2.5, "stretching_constant_eV_per_Å2": 10.0}], "principal_stiffnesses_against_moving_that_atom_alone_eV_per_Å2": {"Ta": [33.9, 33.9, 50.9]}}, "PBEsol": {"mean_conductivity_at_300_K_without_free_carriers_W_per_m_K": {"pure": 475, "1e17 per cm³": 463, "1e18 per cm³": 396, "1e19 per cm³": 223, "1e20 per cm³": 75.0, "1e21 per cm³": 20.8}, "defects_per_cm3_that_lower_it_by": {"a tenth": 5e+17, "half": 8.4e+18}, "with_1e20_defects_per_cm3": {"fall_at_300_K_percent": 84, "added_thermal_resistivity_at_300_K_m_K_per_kW": 11, "conductivity_at_300_K_with_part_of_the_scattering_W_per_m_K": {"the change of the bonds alone, as if the guest had no mass": 107}, "other_conductivities_W_per_m_K": {"at 200 K": {"pure": 938, "with_defects": 105}, "at 400 K": {"pure": 314, "with_defects": 61.6}, "at 600 K": {"pure": 187, "with_defects": 48.0}, "with boundaries that limit free paths to 20 nm, at 300 K": {"pure": 33.5, "with_defects": 19.5}, "with boundaries that limit free paths to 100 nm, at 300 K": {"pure": 104, "with_defects": 32.2}, "with boundaries that limit free paths to 1000 nm, at 300 K": {"pure": 280, "with_defects": 42.4}}, "below_which_half_of_the_heat_is_carried_by_relaxation_times_at_300_K": {"frequency_THz": {"pure": 5.5}, "free_path_nm": {"pure": 600}}, "mean_scattering_rates_of_phonons_at_300_K_per_ns": {"1.5 THz": {"by_the_defects": 2.8, "by_their_bonds_alone": 1.0, "in_the_pure_crystal": 2.5}, "2 THz": {"by_the_defects": 12, "by_their_bonds_alone": 3.8, "in_the_pure_crystal": 4.5}, "3 THz": {"by_the_defects": 290, "by_their_bonds_alone": 33, "in_the_pure_crystal": 5.9}, "4 THz": {"by_the_defects": 450, "by_their_bonds_alone": 150, "in_the_pure_crystal": 6.4}, "6 THz": {"by_the_defects": 230, "by_their_bonds_alone": 180, "in_the_pure_crystal": 13}, "8 THz": {"by_the_defects": 240, "by_their_bonds_alone": 200, "in_the_pure_crystal": 41}}}, "lowest_resonance": {"frequency_THz": 3.3}, "the_guest's_neighbours": [{"to": "3 B", "distance_Å": 2.11, "stretching_constant_eV_per_Å2": 13.5}, {"to": "1 B", "distance_Å": 2.21, "stretching_constant_eV_per_Å2": 13.6}, {"to": "3 P", "distance_Å": 2.41, "stretching_constant_eV_per_Å2": 10.2}, {"to": "3 P", "distance_Å": 2.5, "stretching_constant_eV_per_Å2": 9.4}], "principal_stiffnesses_against_moving_that_atom_alone_eV_per_Å2": {"Ta": [33.2, 33.2, 47.1]}}}, "agreement": "At 300 K, 1e20 of these defects per cm³ lower the mean conductivity by 84% in r²SCAN, 85% in HSE06 and 84% in PBEsol. So the methods agree closely on the added resistivity, whose largest value is 1.04 times the smallest. The lowest resonance is at 3.5 THz in r²SCAN, 3.3 THz in HSE06 and 3.3 THz in PBEsol.", "structure": {"host": {"cell_in_Å": {"r²SCAN": {"a": 4.532}, "HSE06": {"a": 4.516}, "PBEsol": {"a": 4.521}}, "sites_in_r²SCAN": [["B", "4a", 0.0, 0.0, 0.0], ["P", "4c", 0.25, 0.25, 0.25]], "starting_structure": "a measured one from the Crystallography Open Database"}, "the_guest's_place_in_r²SCAN_as_fractions_of_the_cell": [0.257, 0.257, 0.758], "nearby_atoms_in_r²SCAN_in_Å_from_the_guest_with_x_along_a_and_y_in_the_plane_of_a_and_b": [["Ta", 0.0, 0.0, 0.0], ["B", -1.35, -1.35, 0.94], ["B", -1.35, 0.95, -1.35], ["B", 0.95, -1.35, -1.35], ["B", 1.3, 1.3, 1.29], ["P", 0.13, 0.13, 2.41], ["P", 0.13, 2.41, 0.13], ["P", 2.41, 0.13, 0.13], ["P", -2.52, -0.09, -0.1], ["P", -0.1, -2.52, -0.1], ["P", -0.1, -0.1, -2.53]]}, "notes": {"on all the methods": ["These values are for this defect alone, spread at random, with no clusters or precipitates. The higher concentrations may be far more than the crystal can dissolve.", "A charged defect comes with free carriers or with other defects that balance its charge, and their own scattering is left out, as is any heat that carriers conduct. For a shallow dopant, the free carriers can scatter more than the dopant does.", "Spin–orbit coupling is left out.", "In r²SCAN, the added resistivity at 1e20 per cm³ changes by 0.33% without the finest mesh of wavevectors, by relaxation times.", "In the small supercell, one k-point leaves a force of up to 0.28 eV/Å in r²SCAN on the structure that was relaxed with several. So the defect feels its periodic images strongly there, and the other methods' differences from r²SCAN are less sure.", "The pure crystal's own force constants and scattering rates were calculated once beforehand, in 77 core-hours, which the runs below leave out.", "VASP prints its BRMIX warning once in a charged cell's first, rough run, since that starts from neutral atoms' density. That one is harmless."]}, "run_times": ["r²SCAN relaxation in VASP (65 atoms): 313 s on 32 vCPUs (AMD EPYC).", "r²SCAN relaxation in VASP, 2 runs (65 to 217 atoms): 38 to 1,251 s each on 16 vCPUs (AMD EPYC).", "r²SCAN force constants in VASP, 6 runs (65 to 217 atoms): 775 to 1,084 s each on 16 vCPUs (AMD EPYC).", "the change in the force constants, and the supercell's stability, 4 runs: 1 to 2 s each on 4 vCPUs (AMD EPYC).", "the T-matrix, and the Boltzmann equation in phono3py, 3 runs: 289 to 343 s each on 16 vCPUs (Intel Xeon).", "the scattering's phase shifts, for any resonances, 3 runs: 68 to 91 s each on 16 vCPUs (AMD EPYC).", "HSE06 relaxation in VASP (65 atoms): 211 s on 16 vCPUs (AMD EPYC).", "HSE06 force constants in VASP (65 atoms): 1,652 s on 16 vCPUs (AMD EPYC).", "PBEsol relaxation in VASP (65 atoms): 50 s on 16 vCPUs (AMD EPYC).", "PBEsol force constants in VASP (65 atoms): 228 s on 16 vCPUs (AMD EPYC)."]}